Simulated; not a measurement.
{"formula": "C15H10BrNO2", "space_group": "Cc", "property": "Bader charges", "method": {"name": "r²SCAN+rVV10, with Bader's analysis of the density", "program": "our DFT code", "known_error": "In our tests on over 100 crystals, our DFT code's and VASP's mean charges of an element differed by 0.01 e in the median, and by about 0.3 e at most, in perchlorates, where our DFT code's match a calculation with all the electrons."}, "notes": ["Sites are numbered by element in the order of the structure's list, and are given only where an element's atoms differ by 0.05 e or more.", "A Bader charge is not an oxidation state: in a salt it's usually smaller, and in an alloy it also counts how the atoms share the space.", "Our own script averages the atoms' charges, and gives any maximum of the density on a bond between two like atoms of a non-metal or metalloid to those atoms.", "The remaining notes are on the crystal's structure and ground state.", "In a crystal of molecules, the gap in r²SCAN+rVV10 was typically 35 to 45% narrower than by G₀W₀ in our tests."], "structure": {"cell": {"a": 24.704, "b": 6.565, "c": 7.62, "beta": 89.57}, "sites": [["C", "4a", 0, 0.088, 0], ["C", "4a", 0.0107, 0.3919, 0.8227], ["C", "4a", 0.0325, 0.2408, 0.9289], ["C", "4a", 0.1101, 0.2205, 0.1295], ["C", "4a", 0.132, 0.2628, 0.8455], ["C", "4a", 0.1785, 0.2529, 0.9371], ["C", "4a", 0.2352, 0.2543, 0.8901], ["C", "4a", 0.2534, 0.3625, 0.7424], ["C", "4a", 0.2727, 0.147, 0.9921], ["C", "4a", 0.3078, 0.3606, 0.6959], ["C", "4a", 0.3271, 0.1464, 0.9444], ["C", "4a", 0.3448, 0.2526, 0.7965], ["C", "4a", 0.423, 0.2676, 0.3506], ["C", "4a", 0.4452, 0.4139, 0.4614], ["C", "4a", 0.456, 0.1153, 0.2814], ["H", "4a", 0.0175, 0.0285, 0.5826], ["H", "4a", 0.0358, 0.5151, 0.7747], ["H", "4a", 0.225, 0.4502, 0.6661], ["H", "4a", 0.2591, 0.0635, 0.1069], ["H", "4a", 0.3211, 0.4458, 0.5815], ["H", "4a", 0.3557, 0.0615, 0.023], ["H", "4a", 0.3873, 0.254, 0.7608], ["H", "4a", 0.3803, 0.2727, 0.3187], ["H", "4a", 0.4199, 0.467, 0.0166], ["H", "4a", 0.4397, 0.0003, 0.1945], ["O", "4a", 0.0864, 0.2032, 0.2686], ["O", "4a", 0.165, 0.227, 0.1133], ["N", "4a", 0.0889, 0.2417, 0.9645], ["Br", "4a", 0.1218, 0.2652, 0.6046]], "relaxed_in": "r²SCAN+rVV10", "starting_structure": "a measured one from the Crystallography Open Database"}, "values": {"mean_charges_e": {"C": 0.19, "H": 0.07, "O": -1.19, "N": -1.31, "Br": 0.09}, "charges_of_unlike_sites_e": {"C1": 0.01, "C2": -0.02, "C3": 0.33, "C4": 2.09, "C5": 0.35, "C6": 0.47, "C7": 0.02, "C8": -0.03, "C9": -0.03, "C10": -0.04, "C11": -0.04, "C12": -0.05, "C13": -0.05, "C14": -0.03, "C15": -0.03, "H1": 0.09, "H2": 0.11, "H3": 0.07, "H4": 0.08, "H5": 0.06, "H6": 0.05, "H7": 0.05, "H8": 0.05, "H9": 0.05, "H10": 0.05, "O1": -1.25, "O2": -1.13}, "mean_basin_volumes_Å3": {"C": 10.6, "H": 6.5, "O": 15.5, "N": 10.6, "Br": 30.3}}, "ground_state": {"method": "r²SCAN+rVV10", "program": "our DFT code", "energy_above_hull_meV_per_atom": 282, "magnetic_order": "none"}, "notes_on_the_results": {"notes": ["The basins leave out 4% of the cell, where the density is under 0.001 electrons per bohr³.", "The remaining notes are on the crystal's structure and ground state.", "Its volume ends 7% smaller than in the measured structure from which it began. The calculation leaves out thermal and zero-point expansion."]}, "run_times": {"this_property": ["Our DFT code, r²SCAN+rVV10 single point with Bader charges (58 atoms, 72 k-points): 40 s on 16 vCPUs (AMD EPYC)."]}}